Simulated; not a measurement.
{"formula": "Tl3Sc(PO4)2", "space_group": "P-3m1", "property": "electric field gradients and quadrupole couplings", "method": {"name": "r²SCAN", "program": "dft", "known_error": "In our tests on 74 crystals, 83 quadrupole couplings of various elements lay typically 10% from the measured ones, and within 25% four times in five, though small ones can be far off."}, "notes": ["The gradients are for atoms at rest. Vzz is the tensor's principal value of largest size. A coupling is the size of eQVzz/h, for the isotope's tabulated quadrupole moment Q (Stone, IAEA, INDC(NDS)-0833, 2021). A site's number counts its element's sites in the structure's order.", "Spin–orbit coupling is left out, which can move the gradients at and beside Tl. In our tests it moved some heavy elements' by next to nothing, and Bi's in Bi₂Se₃ by over half.", "We haven't compared a gradient at Tl1 and Tl2 with measurement, so the known error doesn't cover it.", "The remaining notes are on the crystal's structure and ground state.", "The gap in r²SCAN is typically 20 to 30% too narrow, by our tests.", "With spin–orbit coupling a gap in r²SCAN is usually too narrow, so it needn't be nearer the real one than the gap without."], "structure": {"cell": {"a": 5.493, "c": 8.17}, "sites": [["Tl", "1a", 0, 0, 0], ["Tl", "2d", "1/3", "2/3", 0.2245], ["Sc", "1b", 0, 0, 0.5], ["P", "2d", "1/3", "2/3", 0.7103], ["O", "2d", "1/3", "2/3", 0.8972], ["O", "6i", 0.1799, 0.8201, 0.6477]], "relaxed_in": "r²SCAN", "starting_structure": "a calculated one, made by putting other elements into a structure from the Materials Project or the Crystallography Open Database and relaxing it with the learned potential PET-OMat"}, "values": {"sites": {"Tl1": {"Vzz_1e21_V_per_m2": 1.68, "asymmetry": 0.0}, "Tl2": {"Vzz_1e21_V_per_m2": 0.59, "asymmetry": 0.0}, "Sc": {"Vzz_1e21_V_per_m2": 1.21, "asymmetry": 0.0, "Vzz_axis": "along c", "isotope": "45Sc", "quadrupole_coupling_size_MHz": 6.45, "highest_NQR_line_MHz": 1.38}, "P": {"Vzz_1e21_V_per_m2": -1.78, "asymmetry": 0.0}, "O1": {"Vzz_1e21_V_per_m2": 7.69, "asymmetry": 0.0, "isotope": "17O", "quadrupole_coupling_size_MHz": 4.76, "highest_NQR_line_MHz": 1.43}, "O2": {"Vzz_1e21_V_per_m2": 8.75, "asymmetry": 0.1, "isotope": "17O", "quadrupole_coupling_size_MHz": 5.42, "highest_NQR_line_MHz": 1.62}}}, "ground_state": {"method": "r²SCAN", "program": "dft", "energy_above_hull_meV_per_atom": 25, "magnetic_order": "none"}, "run_times": {"this_property": ["r²SCAN single point with electric field gradients (14 atoms, 240 k-points): 8 s on 4 vCPUs (Intel Xeon)."]}}